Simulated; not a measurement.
{"formula": "Cu4Zn2Ga3", "space_group": "C2/m", "property": "plasma frequency and Fermi velocity", "method": {"name": "r²SCAN", "program": "The DFT code and BoltzTraP2 26.3.1", "known_error": "In our tests on 28 metals, its plasma frequencies missed the measured ones by 13% in the median and were mostly too high, most of all in the magnets Fe and FeSn, at 1.7 and 2.6 times the measured."}, "notes": ["BoltzTraP2 interpolated the bands from 9971 irreducible k-points. The sums over the Fermi surface are at 300 K, without spin–orbit coupling. The plasma frequency is Drude's, unscreened. All electrons are taken to have one mean free path λ, which isn't calculated. Correlations that make electrons heavier are left out."], "values": {"plasma_frequency_eV": 7.09, "rms_fermi_velocity_1e5_m_per_s": 9.99, "resistivity_times_mean_free_path_1e-16_ohm_m2": 10.3, "lowest_plasma_frequency_eV": 6.09, "highest_plasma_frequency_eV": 7.77, "resistivity_times_mean_free_path_along_best_axis_1e-16_ohm_m2": 8.83, "resistivity_times_mean_free_path_along_worst_axis_1e-16_ohm_m2": 13.6}, "structure": {"cell": {"a": 8.337, "b": 3.979, "c": 7.748, "beta": 90.45}, "sites": [["Cu", "4i", 0.0807, 0, 0.6295], ["Cu", "4i", 0.2786, 0, 0.8894], ["Zn", "4i", 0.4014, 0, 0.1837], ["Ga", "2a", 0, 0, 0], ["Ga", "4i", 0.3658, 0, 0.582]], "relaxed_in": "r²SCAN", "starting_structure": "a calculated one from the Alexandria database"}, "ground_state": {"method": "r²SCAN", "program": "dft", "energy_above_hull_meV_per_atom": 120, "magnetic_order": "none"}, "notes_on_the_results": {"notes": ["The plasma frequency is 7.77 eV along b, 7.29 at 21° from a and 6.09 at 21° from the normal to the ab plane, with a root mean square of 7.09. On their own k-mesh, these sums have 0.27 states per eV and atom at the Fermi level.", "The resistivity times λ is 8.83 × 10⁻¹⁶ Ω m² along b, 9.62 at 19° from a and 13.6 at 19° from the normal to the ab plane, with a harmonic mean of 10.3."]}, "run_times": {"this_property": ["r²SCAN single point with band energies, 18 runs (9 atoms, 360 k-points): from 11 s (bands at 320 k-points) to 43 s (bands at 1,246 k-points) on 16 vCPUs, summing to 7.0 min.", "BoltzTraP2, band interpolation and Boltzmann transport, 3 runs (9 atoms, 6 bands): from 21 s (163 irreducible k-points) to 24 s (1,139 irreducible k-points) on 4 vCPUs (AMD EPYC), summing to 69 s.", "BoltzTraP2, band interpolation and Boltzmann transport, 2 runs (9 atoms, 6 bands): 37 s (3,420 irreducible k-points) and 5.3 min (9,971 irreducible k-points) on 32 vCPUs.", "Together these used 5.1 vCPU-hours."]}}